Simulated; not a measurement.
{"material": "amorphous Sn₀.₈Ga₀.₂O₁.₉ on GaN", "family": "amorphous insulators on GaN and silicon carbide", "design": {"channel": "GaN", "host": "Sn", "guest": "Ga", "share": 0.2, "nitrogen": 0}, "what": "one cell of amorphous Sn₀.₈Ga₀.₂O₁.₉", "formula": "Ga8Sn32O76", "method": "Quenched from the melt with the learned potential PET-MAD, which also gave the vibrations, and relaxed with its cell in r²SCAN (our DFT code). The gap with vibrations is from one snapshot, so its difference from the gap at rest is noisy. A gap is at Γ. It passes over one filled level for every 20 anions, and up to as many empty ones that are spread over fewer than ten atoms. The optical permittivity is from r²SCAN in VASP.", "check_against_measurements": {"summary": "Barriers for holes were compared with 18 photoemission values from three groups, mostly of simple oxides on GaN. A change of insulator within one group's values was 0.63 eV off, against 1.03 eV for predicting no change, but among the metal oxides alone it was hardly better than predicting no change. Barriers for electrons failed the same check (1.6 eV off, no better than no change), and oxynitrides, the interface's own dipole and the other properties are unchecked.", "properties": {"barrier for holes": {"bar": "missed, with an error in a change of 0.63 eV, where 0.5 was allowed and predicting no change gives 1.03", "least_change_taken_as_resolved": "0.65 eV"}}, "failed": {"barrier for electrons": "an error in a change of 1.63 eV, against a bar of 0.50 and 1.60 for predicting no change"}}, "caveats": ["The hybrid's gaps of these glasses can miss those of real films by about 2 eV either way. Silica's is 9.9 eV against a measured 8.9 (Afanas'ev and Stesmans, 2000), and MgO's barriers on GaN are 2.3 eV for holes and 0.1 for electrons, against a measured 1.2 and 2.8 (Supardan and colleagues, 2019)."], "caution": "Some of these results are doubtful; see the notes after them.", "quench_ps": 13.8, "partly_crystallised": false, "density_g_cm3": 6.058, "optical_permittivity_zz": 4.087, "gap_ev": {"r2scan": 1.45, "hse06": 2.466, "dielectric_dependent_pbe0": 3.146, "dielectric_dependent_pbe0_with_vibrations": 2.917}, "cations": {"Ga": {"anions_around": 4.625, "median_bond_angstrom": 1.903}, "Sn": {"anions_around": 5.719, "median_bond_angstrom": 2.066}}, "largest_force_left_ev_angstrom": 0.034, "structure_from_learned_potential": {"lattice_angstrom": [[11.547, 0.0, 0.0], [0.0, 11.547, 0.0], [0.0, 0.0, 11.547]], "sites_fractional": [["O", 0.1682, 0.0426, 0.2308], ["O", 0.1636, 0.1108, 0.7427], ["O", 0.0637, 0.9024, 0.6818], ["O", 0.358, 0.1695, 0.098], ["O", 0.6134, 0.95, 0.2177], ["O", 0.9041, 0.9726, 0.3806], ["O", 0.7525, 0.8252, 0.3207], ["Sn", 0.5513, 0.2212, 0.3737], ["O", 0.1801, 0.5739, 0.4109], ["O", 0.4229, 0.0327, 0.7806], ["O", 0.684, 0.0216, 0.6441], ["O", 0.243, 0.7746, 0.5922], ["O", 0.9904, 0.1863, 0.3373], ["O", 0.7838, 0.818, 0.7303], ["Sn", 0.9216, 0.7986, 0.3653], ["O", 0.0135, 0.2981, 0.6526], ["Sn", 0.0964, 0.2665, 0.8035], ["Sn", 0.0072, 0.1981, 0.5131], ["O", 0.8919, 0.4603, 0.3412], ["O", 0.7564, 0.0473, 0.8664], ["O", 0.9344, 0.2272, 0.8494], ["Sn", 0.0429, 0.343, 0.2813], ["Sn", 0.1237, 0.9312, 0.8411], ["Sn", 0.8309, 0.6535, 0.6563], ["Sn", 0.9844, 0.0458, 0.2355], ["O", 0.7482, 0.4134, 0.8593], ["Sn", 0.2719, 0.4252, 0.9228], ["O", 0.543, 0.3853, 0.0363], ["O", 0.4986, 0.7837, 0.8622], ["Ga", 0.1432, 0.6152, 0.2652], ["Sn", 0.4752, 0.0409, 0.1604], ["Sn", 0.5136, 0.9903, 0.6339], ["O", 0.0097, 0.664, 0.6944], ["O", 0.5438, 0.6748, 0.1996], ["O", 0.973, 0.6108, 0.0346], ["O", 0.7547, 0.4306, 0.1112], ["Ga", 0.7568, 0.143, 0.554], ["O", 0.1896, 0.2608, 0.2258], ["O", 0.2812, 0.8305, 0.8389], ["O", 0.3109, 0.4335, 0.0871], ["Sn", 0.4239, 0.326, 0.1551], ["O", 0.7425, 0.2397, 0.6873], ["Ga", 0.8867, 0.1158, 0.9533], ["O", 0.1102, 0.342, 0.4413], ["O", 0.009, 0.4371, 0.8251], ["Ga", 0.3932, 0.7537, 0.543], ["O", 0.0081, 0.1083, 0.0696], ["O", 0.3922, 0.9051, 0.0954], ["O", 0.224, 0.0167, 0.957], ["Sn", 0.7668, 0.2624, 0.1686], ["Sn", 0.8416, 0.9784, 0.7337], ["Sn", 0.1081, 0.66, 0.5508], ["Ga", 0.5866, 0.275, 0.67], ["O", 0.6329, 0.5564, 0.4642], ["O", 0.8463, 0.2626, 0.4862], ["O", 0.0799, 0.4866, 0.1962], ["O", 0.9011, 0.0721, 0.5976], ["Sn", 0.6822, 0.7243, 0.8619], ["O", 0.959, 0.8815, 0.1786], ["O", 0.5625, 0.1982, 0.1931], ["Sn", 0.1683, 0.9299, 0.5509], ["Sn", 0.4046, 0.9326, 0.9266], ["O", 0.6935, 0.3208, 0.3135], ["O", 0.963, 0.9953, 0.8638], ["O", 0.2697, 0.3183, 0.7703], ["O", 0.3978, 0.717, 0.3918], ["Sn", 0.7614, 0.4133, 0.4507], ["Ga", 0.5479, 0.5528, 0.6096], ["O", 0.3914, 0.2939, 0.3297], ["O", 0.4146, 0.5134, 0.871], ["O", 0.8418, 0.6319, 0.8338], ["O", 0.9053, 0.6865, 0.5002], ["O", 0.6136, 0.5882, 0.9501], ["Sn", 0.4922, 0.5846, 0.3552], ["O", 0.4849, 0.1629, 0.6091], ["Ga", 0.7388, 0.9936, 0.3201], ["O", 0.9307, 0.3266, 0.1518], ["Sn", 0.3594, 0.6728, 0.8193], ["O", 0.6572, 0.6397, 0.6999], ["O", 0.7599, 0.637, 0.1682], ["Sn", 0.8602, 0.3589, 0.7473], ["O", 0.1632, 0.2838, 0.9663], ["O", 0.5154, 0.4595, 0.241], ["O", 0.7533, 0.1978, 0.0123], ["O", 0.983, 0.6749, 0.2577], ["O", 0.5403, 0.4247, 0.6998], ["Sn", 0.2631, 0.158, 0.3548], ["O", 0.5533, 0.2505, 0.8342], ["O", 0.6628, 0.0909, 0.4254], ["Sn", 0.6184, 0.5334, 0.1157], ["O", 0.1956, 0.7167, 0.1599], ["Sn", 0.0179, 0.6084, 0.8622], ["O", 0.4176, 0.0734, 0.334], ["O", 0.6147, 0.3136, 0.5099], ["O", 0.1376, 0.0823, 0.4693], ["O", 0.2024, 0.5829, 0.8775], ["O", 0.5342, 0.0435, 0.989], ["Sn", 0.2545, 0.4266, 0.5078], ["Sn", 0.0457, 0.7611, 0.0942], ["Sn", 0.8966, 0.5216, 0.1701], ["Sn", 0.3186, 0.159, 0.6783], ["O", 0.708, 0.8205, 0.0024], ["Ga", 0.6357, 0.1405, 0.9162], ["O", 0.4163, 0.4866, 0.4845], ["O", 0.5203, 0.8427, 0.5627], ["O", 0.2884, 0.2519, 0.5286], ["O", 0.8233, 0.4767, 0.6098], ["O", 0.4195, 0.6429, 0.6588], ["O", 0.3248, 0.0057, 0.5783], ["Sn", 0.6713, 0.7916, 0.1671], ["Sn", 0.1847, 0.1437, 0.0785], ["O", 0.8113, 0.0948, 0.214], ["O", 0.1859, 0.5232, 0.6285], ["Sn", 0.5805, 0.4279, 0.8715], ["O", 0.06, 0.7838, 0.9223], ["O", 0.0855, 0.8115, 0.4438]]}, "structure_after_r2scan": {"lattice_angstrom": [[11.227, -0.088, 0.143], [-0.088, 11.602, -0.093], [0.143, -0.093, 11.73]], "sites_fractional": [["O", 0.1641, 0.0425, 0.2185], ["O", 0.167, 0.1153, 0.752], ["O", 0.0598, 0.9105, 0.6804], ["O", 0.3591, 0.1697, 0.0957], ["O", 0.6093, 0.9456, 0.2185], ["O", 0.8985, 0.9739, 0.3772], ["O", 0.7454, 0.8211, 0.325], ["Sn", 0.5476, 0.2229, 0.3749], ["O", 0.1787, 0.575, 0.4077], ["O", 0.433, 0.0311, 0.7845], ["O", 0.6941, 0.0101, 0.6312], ["O", 0.2375, 0.7751, 0.5888], ["O", 0.0022, 0.1819, 0.3355], ["O", 0.7876, 0.8176, 0.7369], ["Sn", 0.9197, 0.8003, 0.3659], ["O", 0.0224, 0.3003, 0.6489], ["Sn", 0.0995, 0.2734, 0.8025], ["Sn", 0.0149, 0.1997, 0.5102], ["O", 0.8978, 0.4597, 0.3431], ["O", 0.7511, 0.0533, 0.8529], ["O", 0.9334, 0.2264, 0.8424], ["Sn", 0.0427, 0.3439, 0.2806], ["Sn", 0.1228, 0.9302, 0.8389], ["Sn", 0.8303, 0.6538, 0.66], ["Sn", 0.9771, 0.0458, 0.2288], ["O", 0.7475, 0.4052, 0.8583], ["Sn", 0.2687, 0.4298, 0.9326], ["O", 0.5396, 0.3829, 0.0358], ["O", 0.5003, 0.7818, 0.8678], ["Ga", 0.1472, 0.6175, 0.2643], ["Sn", 0.4753, 0.0396, 0.1576], ["Sn", 0.5165, 0.9862, 0.6349], ["O", 0.0106, 0.6693, 0.6968], ["O", 0.539, 0.6715, 0.1996], ["O", 0.9735, 0.6086, 0.0349], ["O", 0.7546, 0.4281, 0.113], ["Ga", 0.7605, 0.1387, 0.5501], ["O", 0.1902, 0.2632, 0.2123], ["O", 0.2818, 0.8313, 0.8331], ["O", 0.3107, 0.4409, 0.0928], ["Sn", 0.4173, 0.3266, 0.1583], ["O", 0.743, 0.2378, 0.6804], ["Ga", 0.8832, 0.1167, 0.9468], ["O", 0.1282, 0.3314, 0.4306], ["O", 0.0094, 0.4395, 0.8232], ["Ga", 0.3928, 0.7484, 0.5474], ["O", 0.0019, 0.1055, 0.0642], ["O", 0.388, 0.9045, 0.0922], ["O", 0.2252, 0.0155, 0.9539], ["Sn", 0.7595, 0.2599, 0.1671], ["Sn", 0.8476, 0.9789, 0.7276], ["Sn", 0.1019, 0.6607, 0.5449], ["Ga", 0.5864, 0.2783, 0.6686], ["O", 0.6412, 0.5576, 0.4657], ["O", 0.8508, 0.2621, 0.4829], ["O", 0.082, 0.487, 0.1956], ["O", 0.9109, 0.075, 0.5936], ["Sn", 0.6827, 0.7256, 0.8668], ["O", 0.9558, 0.8789, 0.1775], ["O", 0.5635, 0.1997, 0.195], ["Sn", 0.1698, 0.9309, 0.5483], ["Sn", 0.4044, 0.9335, 0.9266], ["O", 0.6944, 0.3214, 0.3164], ["O", 0.9596, 0.9933, 0.8636], ["O", 0.2745, 0.3287, 0.7823], ["O", 0.4046, 0.7158, 0.3972], ["Sn", 0.7633, 0.4118, 0.4531], ["Ga", 0.5456, 0.5503, 0.6096], ["O", 0.3831, 0.2927, 0.3338], ["O", 0.4148, 0.518, 0.8762], ["O", 0.838, 0.6297, 0.8359], ["O", 0.9077, 0.69, 0.5035], ["O", 0.6174, 0.5863, 0.9535], ["Sn", 0.5002, 0.5848, 0.3576], ["O", 0.4927, 0.1574, 0.6112], ["Ga", 0.7312, 0.9913, 0.3227], ["O", 0.9299, 0.3214, 0.1552], ["Sn", 0.3586, 0.673, 0.822], ["O", 0.6536, 0.6394, 0.7026], ["O", 0.7602, 0.6338, 0.1731], ["Sn", 0.8625, 0.3583, 0.7422], ["O", 0.1563, 0.2868, 0.9688], ["O", 0.5138, 0.4574, 0.2436], ["O", 0.7495, 0.1939, 0.0122], ["O", 0.9833, 0.6759, 0.2598], ["O", 0.5411, 0.4262, 0.7018], ["Sn", 0.2518, 0.1547, 0.336], ["O", 0.5457, 0.2525, 0.832], ["O", 0.6561, 0.0923, 0.4266], ["Sn", 0.6165, 0.531, 0.1142], ["O", 0.1999, 0.7164, 0.1564], ["Sn", 0.0154, 0.6107, 0.862], ["O", 0.4106, 0.0728, 0.3266], ["O", 0.6092, 0.3181, 0.51], ["O", 0.149, 0.084, 0.4679], ["O", 0.2004, 0.5854, 0.8835], ["O", 0.5359, 0.0439, 0.9895], ["Sn", 0.2569, 0.4252, 0.5151], ["Sn", 0.0475, 0.7595, 0.0939], ["Sn", 0.8987, 0.5198, 0.1722], ["Sn", 0.325, 0.1612, 0.6853], ["O", 0.7127, 0.8169, 0.0087], ["Ga", 0.6309, 0.1455, 0.9101], ["O", 0.4209, 0.4909, 0.4878], ["O", 0.5237, 0.8359, 0.5709], ["O", 0.2933, 0.2632, 0.5552], ["O", 0.8268, 0.4765, 0.6105], ["O", 0.4126, 0.6394, 0.6621], ["O", 0.327, 0.004, 0.5891], ["Sn", 0.672, 0.7881, 0.17], ["Sn", 0.1811, 0.1454, 0.0693], ["O", 0.8038, 0.0955, 0.2172], ["O", 0.1736, 0.525, 0.6232], ["Sn", 0.5771, 0.4289, 0.8717], ["O", 0.0582, 0.7852, 0.9244], ["O", 0.0865, 0.8187, 0.4386]]}, "notes_on_the_results": {"known_limit": "Against 12 measured cases on GaN and SiC, ten of this method's conduction edges were within about 0.8 eV, as often high as low. MgO's was about 3 eV too low, and that of an oxide of Al and Ti 1.5 eV too high. So a change in the barrier for electrons between insulators was no better than predicting none. "}, "run_times": ["r²SCAN and HSE06 on the channel's crystal in our DFT code (4 atoms): 11 s on 16 vCPUs (Intel Xeon).", "melt, quench and vibrations of the glass with PET-MAD, 6 runs (116 atoms): 1,945 to 2,359 s each on 4 vCPUs (AMD EPYC, Intel Xeon).", "r²SCAN relaxation of the glass in our DFT code, 6 runs (116 atoms): 123 to 520 s each on 16 vCPUs (AMD EPYC, Intel Xeon).", "levels of the glass in our DFT code, once with HSE06 and twice with dielectric-dependent PBE0, 6 runs (116 atoms): 634 to 884 s each on 16 vCPUs (Intel Xeon).", "melt and quench of the insulator on the channel with PET-MAD, 10 runs (293 atoms): 682 to 1,850 s each on 16 vCPUs (AMD EPYC, Intel Xeon).", "r²SCAN relaxation of the stack in our DFT code, 10 runs (383 atoms): 362 to 618 s each on 16 vCPUs (AMD EPYC, Intel Xeon)."]}